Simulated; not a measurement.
{"formula": "CrNiRh2", "space_group": "Pmmm", "property": "magnetic ground state among collinear orders", "method": {"name": "r²SCAN", "program": "dft", "known_error": "On metals of V to Ni other than oxides and halides in our tests, it told rightly whether a magnet has a net moment or is an antiferromagnet in 82 of 96, made strong magnets' net moments 14% too large on average, and gave moments to 13 of 22 that have no magnetic order. Its competing phases and elements may have used any of our builds. Put on one zero, their energies agreed within 0.13 meV per atom in nine of ten, but about one magnetic run in fifty ended in another state."}, "notes": ["The moments are spins alone, and a site's is that within a sphere whose radius is about 0.4 of its atom's shortest bond.", "r²SCAN puts the magnetic metals Cr, Fe and Co too low in energy beside many of their compounds, so one that has been made can seem unstable, most of all where that element is among its competing phases.", "Plain r²SCAN's moments in the antiferromagnetic metals that we tested were about right where the measured ones are large, but 1 to 2 μB too high where those are about 2 μB or less. Plain r²SCAN also gives moments, small or large, to many metals that have no magnetic order."], "caution": "Some of these results are doubtful; see the notes after them.", "values": {"magnetic_order": "antiferromagnetic", "kind_of_order_is_decided_in_this_method": true, "net_moment_μB_per_formula_unit": 0.0, "site_moments_μB": {"Cr": [2.51, -2.51], "Ni": [0.69, -0.69]}, "list_of_orders": [{"order": "the ground state's order (spins opposed in all of the Cr–Ni pairs at 2.67 Å, all of the Cr–Cr pairs at 2.70 Å, all at 3.56 Å and none at 5.35 Å)", "energy_meV_per_magnetic_atom": -12.1}, {"order": "spins opposed in none of the Cr–Ni pairs at 2.67 Å, all of the Cr–Cr pairs at 2.70 Å, all at 3.56 Å and none at 5.35 Å", "energy_meV_per_magnetic_atom": -10.6}, {"order": "Cr opposed to Ni (spins opposed in all of the Cr–Ni pairs at 2.67 Å, none of the Cr–Cr pairs at 2.70 Å, none at 3.56 Å and none at 5.35 Å) (0.9 μB on Ni)", "energy_meV_per_magnetic_atom": 0}]}, "structure": {"cell": {"a": 2.673, "b": 3.599, "c": 5.32}, "sites": [["Cr", "1a", 0, 0, 0], ["Ni", "1c", 0, 0, 0.5], ["Rh", "2t", 0.5, 0.5, 0.2525]], "relaxed_in": "r²SCAN", "starting_structure": "a calculated one from the Alexandria database"}, "ground_state": {"method": "r²SCAN", "program": "dft", "energy_above_hull_meV_per_atom": 63}, "notes_on_the_results": {"notes": ["By their coarse meshes of k-points, the list's energies can be several meV off.", "Spins are opposed in all of the Cr–Ni pairs at 2.66 Å and in all of the Cr–Cr pairs at 2.67 Å. The spins form alternating (112) layers, 1.7 Å apart.", "This is the lowest state found from 16 collinear starts. The list's distances and energies, per Cr or Ni atom, are from rougher runs with fewer k-points, on the structure relaxed from parallel spins. With the two compared states relaxed and with the full k-points, this state lies 13.9 meV per Cr or Ni atom below the state that parallel spins led to. Some spins of a parallel start turned over by themselves, so there is no relaxed parallel state to compare with. The list leaves out further states, from +3.4 up."]}}